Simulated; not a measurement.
{"formula": "Sc3Ru", "space_group": "Cmcm", "property": "electric field gradients and quadrupole couplings", "method": {"name": "r²SCAN", "program": "dft", "known_error": "In our tests on 74 crystals, 83 quadrupole couplings of various elements lay typically 10% from the measured ones, and within 25% four times in five, though small ones can be far off."}, "notes": ["The gradients are for atoms at rest. Vzz is the tensor's principal value of largest size. A coupling is the size of eQVzz/h, for the isotope's tabulated quadrupole moment Q (Stone, IAEA, INDC(NDS)-0833, 2021). A site's number counts its element's sites in the structure's order."], "caution": "Some of these results are doubtful; see the notes after them.", "values": {"sites": {"Sc1": {"Vzz_1e21_V_per_m2": 2.62, "asymmetry": 0.91, "Vzz_axis": "along c", "isotope": "45Sc", "quadrupole_coupling_size_MHz": 13.9, "highest_NQR_line_MHz": 2.72}, "Sc2": {"Vzz_1e21_V_per_m2": 1.59, "asymmetry": 0.38, "Vzz_axis": "at 72° to its shortest bond (to Ru)", "isotope": "45Sc", "quadrupole_coupling_size_MHz": 8.47, "highest_NQR_line_MHz": 1.79}, "Ru": {"Vzz_1e21_V_per_m2": 4.14, "asymmetry": 0.41, "isotope": "101Ru", "quadrupole_coupling_size_MHz": 46.0, "highest_NQR_line_MHz": 13.4}}}, "structure": {"cell": {"a": 3.658, "b": 10.912, "c": 8.433}, "sites": [["Sc", "4c", 0, 0.0693, 0.25], ["Sc", "8f", 0, 0.3593, 0.0652], ["Ru", "4c", 0, 0.7404, 0.25]], "relaxed_in": "r²SCAN", "starting_structure": "a calculated one from the Open Quantum Materials Database"}, "ground_state": {"method": "r²SCAN", "program": "dft", "energy_above_hull_meV_per_atom": 26, "magnetic_order": "none"}, "notes_on_the_results": {"notes": ["At Ru, a coarser mesh of k-points may change the gradient by up to a quarter, or by 0.04 × 10²¹ V/m² where it is small.", "Where the asymmetry is near 1, Vzz's sign and axis say little.", "The remaining notes are on the crystal's structure and ground state.", "Another structure of this formula, one built by analogy with a form of Lu₃Ru, in space group Pnma, lies 14 meV per atom below the crystal."]}, "run_times": {"this_property": ["r²SCAN single point with electric field gradients, 2 runs (8 atoms): 10 s (1,080 k-points) and 18 s (2,520 k-points) on 16 vCPUs (AMD EPYC)."]}}